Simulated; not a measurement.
{"formula": "Cu3NbSe2S2", "space_group": "Cmm2", "property": "point defect", "of": {"defect": "W on Nb's site"}, "method": {"name": "DD-RSH-CAM supercell at one k-point, with the atoms held where r²SCAN left them after a search in PBEsol, and corrected for its size", "program": "VASP 6.6.1, with our DFT code for the band gap and the permittivities, and pydefect 0.10.1 for the correction", "known_error": "Seventeen donors' levels were 0.19 eV from measured ones on average, but the six deeper than 0.1 eV were 0.4 off and the worst 1.7."}, "notes": ["Charges from +1 to −1 were calculated, in a supercell of 48 atoms whose images lie 9.8 Å apart. There, at one mean-value k-point, away from Γ, VASP relaxed eleven defect structures with PBEsol, and then, with r²SCAN, the best at each charge that the defect held. A relaxation stops, often at its first step in the second functional, once it is predicted to gain under 4 meV more in the first or 8 meV in the second, and that gain is counted. One that runs out of steps may have up to 50 meV left. The size correction (after Kumagai and Oba) uses a static permittivity of 6.8 to 6.9 by axis.", "Where W has a partly filled d or f shell, its levels are less sure, since its structures and spins come from semilocal functionals, and a hybrid too can misplace such a shell.", "Each charge's spin was chosen at a k-point that splits degenerate levels, and in PBEsol unless another came close there, so a higher one may be the true one. Only the nearest neighbours are listed, so longer bonds may be left out.", "The remaining notes are on the crystal's structure and ground state.", "r²SCAN puts Cu's and Ag's filled d levels too high, so such a compound's gap is typically 0.6 to 1.1 eV too narrow, and can close."], "caution": "Some of these results are doubtful; see the notes after them.", "structure": {"cell": {"a": 7.763, "b": 8.004, "c": 5.568}, "sites": [["Cu", "2a", 0, 0, 0], ["Cu", "4c", 0.25, 0.25, 0.4815], ["Nb", "2a", 0, 0, 0.4952], ["Se", "4d", 0.2585, 0, 0.7445], ["S", "4e", 0, 0.2344, 0.2519]], "relaxed_in": "r²SCAN", "starting_structure": "a calculated one from the Materials Project"}, "values": {"host_band_gap_eV": 2.78, "stable_charges": [1, 0, -1], "further_charges_may_be_stable": true, "transition_levels": [{"charges": "+1/0", "above_valence_band_eV": 1.69, "below_conduction_band_eV": 1.09}, {"charges": "0/-1", "above_valence_band_eV": 2.6, "below_conduction_band_eV": 0.18}]}, "ground_state": {"method": "r²SCAN", "program": "our DFT code", "energy_above_hull_meV_per_atom": 0, "magnetic_order": "none"}, "notes_on_the_results": {"notes": ["VASP then ran DD-RSH-CAM on four of the defect's structures and on the perfect cell, with the atoms held. Those are the states that were stable in r²SCAN or might become so, with any other spin that lay lowest in PBEsol but that neither of the two could hold, and the hybrid hasn't tested any other charge. The valence-band top is the perfect cell's highest level, moved by r²SCAN's step from its k-point to the true top, and the gap of 2.8 eV is DD-RSH-CAM's by our DFT code. DD-RSH-CAM's share of exact exchange falls from 100% at short range to 15% at long range, which is the inverse of the crystal's electronic permittivity, and is half way between at 0.4 Å. Where a band edge is made of d levels whose shell isn't full, DD-RSH-CAM's gap can be far too wide: by 1 to 3 eV in the monoxides from MnO to NiO (Liu et al., 2020, J. Phys.: Condens. Matter 32, 015502). In our tests it is 0.7 eV too wide in TiO₂, whose shell is empty, and in LiCoO₂, whose cobalt has no moment, it is 6.5 eV where HSE06 gives 4.2. In our tests DD-RSH-CAM gives Cu₂O its measured gap, but makes those of CuCl, CuBr and CuI 0.5 to 0.8 eV too wide.", "As the Fermi level rises through the gap, the defect's charge goes from +1 to 0, then −1. (+1/0) lies 1.69 eV above the valence-band top and 1.09 eV below the conduction-band bottom. (0/−1) lies 2.60 eV above the valence-band top and 0.18 eV below the conduction-band bottom.", "Counting from the valence-band top, the study from r²SCAN's energies, in HSE06's gap of 2.3 eV, has (+1/0) at 1.46 eV. That puts (+1/0) 0.86 eV below HSE06's conduction-band bottom. That study's energy at a charge of 0 isn't plain r²SCAN's, whose self-interaction tends to spread a carrier. The trapped electron's energy is taken from its orbital, as calculated in the same structure without that carrier. Not all of that study's levels are settled.", "At a charge of +1, it has 2 S at 2.25 Å, 2 Se at 2.38 Å and 6 Cu at 2.73 to 2.79 Å, where Nb had 2 S at 2.31 Å, 2 Se at 2.44 Å and 6 Cu at 2.76 to 2.81 Å. At a charge of 0, with one unpaired electron and 78% of the atoms' spin on one W, it has 2 S at 2.28 Å, 2 Se at 2.41 Å and 6 Cu at 2.74 to 2.80 Å, where Nb had 2 S at 2.31 Å, 2 Se at 2.44 Å and 6 Cu at 2.76 to 2.81 Å. At a charge of −1, with two unpaired electrons and 77% of the atoms' spin on one W, it has 2 S at 2.30 Å, 2 Se at 2.45 Å and 6 Cu at 2.76 to 2.81 Å, where Nb had 2 S at 2.31 Å, 2 Se at 2.44 Å and 6 Cu at 2.76 to 2.81 Å.", "With self-interaction taken out, the study in r²SCAN traps an electron 0.86 eV from the conduction-band bottom, at a charge of 0. Methods can differ by half an eV or more on such a carrier, even on one structure.", "No starting structure put a second electron into the first one's distortion, so a state with two may lie lower than any here, which would deepen its level or add one."]}, "run_times": {"this_property": ["Our DFT code, r²SCAN DFPT permittivity and Born charges with their ground state (8 atoms, 96 k-points, further k-points of its own for the field's response): 21 s on 16 vCPUs (AMD EPYC).", "Our DFT code, RPA@r²SCAN dielectric matrix at one q-point with its ground state (8 atoms, 2 k-points, 722 empty bands, 150 eV screening cutoff): 11 s on 16 vCPUs (AMD EPYC).", "Our DFT code, DD-RSH-CAM single point (8 atoms, 54 k-points): 45 s on 16 vCPUs (AMD EPYC).", "Our DFT code, DD-RSH-CAM's screened stand-in single point with band energies (8 atoms, 54 k-points, bands at 7 k-points): 83 s on 16 vCPUs (AMD EPYC).", "Our DFT code, r²SCAN single point (8 atoms, 48 k-points): 9 s on 4 vCPUs (AMD EPYC).", "Our DFT code, HSE06 single point with band energies (8 atoms, 54 k-points, bands at 7 k-points): 76 s on 16 vCPUs (AMD EPYC).", "Our DFT code, r²SCAN single point with band energies (8 atoms, 108 k-points, bands at 4 k-points): 10 s on 4 vCPUs (AMD EPYC).", "Our DFT code, r²SCAN DFPT Γ-point phonons, permittivity and Born charges with their ground state (8 atoms, 96 k-points, further k-points of its own for the field's response): 42 s on 16 vCPUs (AMD EPYC).", "pydefect, finite-size charge corrections, 19 runs: 2 to 4 s each on 4 vCPUs, summing to 44 s.", "Its runs, timed or not, include those on the perfect crystal, and the semilocal search for the defect's structures."]}}